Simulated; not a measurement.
{"formula": "NdFe3(BO3)4", "space_group": "R32", "property": "relaxed structure and formation energy", "method": {"name": "r²SCAN+U (U = 2.5 eV on Fe)", "program": "our DFT code", "known_error": "On oxides and halides with a U in our tests, it missed measured formation enthalpies by 0.03 eV per atom and volumes by 1% on average. Its competing phases and elements may have used any of our builds. Put on one zero, their energies agreed within 0.13 meV per atom in nine of ten, but about one magnetic run in fifty ended in another state."}, "notes": ["A learned potential took the relaxation's first steps, and DFT finished it. No distortion of lower symmetry was looked for, except any that an order of spins or orbitals brings, so the crystal may be unstable against one.", "The hull is built from a list of measured and predicted phases of these elements, in the same method. Most of those were relaxed by a learned potential and then loosely by DFT, which in a few left the potential's cell as it was.", "The energies of the metals with a U, and of O₂, F₂ and Cl₂, each have a shift that is fitted to measured formation enthalpies.", "A label such as B1 counts that element's sites, in the structure's order.", "Our list of phases has no other structure of this formula, so none was compared.", "Nd is calculated as trivalent, with its 4f electrons held in the core, so their moment and levels are left out. Its PAW file is pslibrary's, regenerated with an added f projector that was set by agreement with VASP.", "Holding 4f in the core leaves false steps in formation energy from one lanthanide to the next. In our tests against measurement, and relative to La₂O₃, the sesquioxides in plain r²SCAN are bound too weakly by 0.4 eV for each Pr, 0.25 for Nd and 0.1 for Sm, and too strongly by up to 0.1 for Tb to Er and 0.2 for Tm. Gd's and Lu's, with 4f in the valence, are 0.15 and 0.2 too weak on that scale. The steps are smaller in alloys. The energy above the hull mostly cancels these steps. A frozen 4f shell overstates the lanthanides' contraction. In our r²SCAN tests against measured cells, insulators' volumes were typically 2% too large with Pr or Nd and 1 to 2% too small with Dy to Tm, against 0.5% too large with Y, La or Lu.", "Its gap is called direct or indirect in the zone of the magnetic cell, which is twice as large as the crystal's primitive cell and folds its bands.", "In our tests on oxides, the gap in r²SCAN with a U missed measured ones by 0.5 eV on average, and was about as often too wide as too narrow.", "r²SCAN+U can choose the wrong magnetic order, or give one to a crystal that really has none."], "structure": {"cell": {"a": 9.614, "c": 7.643}, "sites": [["Nd", "3a", 0, 0, 0], ["Fe", "9d", 0.5497, 0, 0], ["B", "3b", 0, 0, 0.5], ["B", "9e", 0.4472, 0, 0.5], ["O", "9e", 0.5906, 0, 0.5], ["O", "9e", 0.8564, 0, 0.5], ["O", "18f", 0.0249, 0.214, 0.1854]], "relaxed_in": "r²SCAN+U (U = 2.5 eV on Fe)", "before_relaxation": {"source": "a measured one from the Crystallography Open Database", "space_group": "R32", "cell": {"a": 9.578, "c": 7.605}, "sites": [["Nd", "3a", 0, 0, 0], ["Fe", "9d", 0.5511, 0, 0], ["B", "3b", 0, 0, 0.5], ["B", "9e", 0.4456, 0, 0.5], ["O", "9e", 0.5903, 0, 0.5], ["O", "9e", 0.8557, 0, 0.5], ["O", "18f", 0.0275, 0.2156, 0.1855]]}}, "values": {"formation_energy_eV_per_atom": -2.489, "energy_above_hull_meV_per_atom": 15, "band_gap_eV": 2.65, "gap_is_direct": false, "least_direct_gap_eV": 2.66, "density_g_per_cm3": 4.45, "volume_Å3_per_atom": 10.2, "magnetic_order_without_4f_moments": "antiferromagnetic", "kind_of_order_is_decided_in_this_method": true, "net_moment_without_4f_moments_μB_per_formula_unit": 0.0, "dimensions_of_bonding": 3, "is_polar": false, "nearest_neighbours_Å": {"B–O": 1.37, "Fe–O": 1.97, "Nd–O": 2.41}, "neighbours": {"Nd": "6 O at 2.41 Å [distorted NdO₆ trigonal prism; 6 more O at 3.18 Å]", "Fe": "6 O (2 at 1.97, 2 at 2.04 and 2 at 2.06 Å) [FeO₆ octahedron, angles 77 to 100°]", "B1 and B2": "3 O at 1.37 to 1.38 Å", "O1 and O2": "1 B at 1.38 Å and 2 Fe at 2.04 to 2.06 Å", "O3": "1 B at 1.37 Å, 1 Fe at 1.97 Å (B–O–Fe 133°) and 1 Nd at 2.41 Å"}, "shortest_distances_of_other_pairs_Å": {"Fe–Fe": 3.21, "Nd–Fe": 3.8}, "lowest_mixture_of_other_formulas": [{"formula": "NdB3O6", "space_group": "Pnma", "share_of_atoms": 0.5, "formation_energy_eV_per_atom": -3.059, "structure_is_from": "the Materials Project"}, {"formula": "Fe2O3", "space_group": "R-3c", "share_of_atoms": 0.25, "formation_energy_eV_per_atom": -1.703, "structure_is_from": "the Materials Project"}, {"formula": "FeBO3", "space_group": "R-3c", "share_of_atoms": 0.25, "formation_energy_eV_per_atom": -2.195, "structure_is_from": "the Materials Project"}], "energy_above_that_mixture_meV_per_atom": 15}, "measured": ["Measured at an unlisted temperature: a = 9.578 Å and c = 7.605 Å (Campá et al., Chemistry of Materials 9, 237, 1997; COD 4001753). The relaxed volume is 1.3% larger. In the measured cell, the relaxed fractional coordinates put every atom within 0.03 Å of its measured place.", "The measured magnetic order of its Fe atoms is antiferromagnetic, with k close to (0, 0, 3/2), at 1.6 K, by neutron diffraction, on a powder (Fischer et al., arXiv:cond-mat/0608304, 2006).", "The measured ordered moment of its Fe atoms is 4.22 μB, at 5 K, by neutron diffraction, on a single crystal (Janoschek et al., arXiv:1001.1784, 2010).", "Another published value of the ordered moment of its Fe atoms is 4.89 μB, at 1.6 K, by neutron diffraction, on a powder (Fischer et al., arXiv:cond-mat/0608304, 2006).", "The measured direction of the moments is in the basal plane, turning in a long helix at lower temperatures, at 20 K, by spherical neutron polarimetry, on a single crystal (Janoschek et al., arXiv:1001.1784, 2010). The calculation holds the 4f electrons of Nd in the core, and so leaves out their moments.", "A real order can be non-collinear, or repeat over a longer distance than any of the few arrangements that are calculated.", "An ordered moment that is measured by neutrons includes the orbital part, and in an antiferromagnet is lowered by zero-point fluctuations of the spins, while a calculated one is the spin within a sphere.", "Measured: volume 10.07 Å³/atom (diffraction)."], "notes_on_the_results": {"notes": ["Through its 6 O, Nd shares corners with 6 Fe and 6 B. Through its 6 O, Fe shares edges with 2 Fe, and corners with 2 Nd and 6 B. Through its 3 O, B1 shares corners with 6 Fe. Through its 3 O, B2 shares corners with 2 Nd and 4 Fe.", "The formation energy is relative to double hcp Nd, Fe's fitted energy, α-rhombohedral B and O₂'s fitted energy.", "The NdB₃O₆ in the mixture lies 11 meV per atom below a measured form, which is in space group C2/c (COD 7209453).", "The relaxed crystal is itself among the listed phases, one from the Materials Project, and the Materials Project or the COD lists a sample in its space group.", "Occupations of the d shells' natural orbitals, out of 1 for each spin, with U = 2.5 eV on Fe: Fe, majority 1.00 × 3, 0.99 × 2 and minority 0.24 × 2, 0.08 × 2, 0.06."]}, "run_times": {"relaxation_and_ground_state": ["The learned potential PET-OMat, first guess at the structure, which DFT may not use (20 atoms): 11 s on 4 vCPUs (AMD EPYC).", "Our DFT code, r²SCAN+U single point, 9 runs: from 14 s (20 atoms, 54 k-points, light settings) to 44 s (40 atoms, 108 k-points, spin-polarised) on 4 vCPUs, summing to 3.8 min.", "Our DFT code, r²SCAN+U single point, 5 runs (40 atoms, spin-polarised, light settings): from 12 s to 21 s (both of those: 32 k-points) on 16 vCPUs (AMD EPYC), summing to 83 s.", "Our DFT code, r²SCAN+U relaxation, 2 runs (spin-polarised): 23 s (20 atoms, 54 k-points, 6 steps) and 45 s (40 atoms, 3×3×3 k-mesh, 5 steps) on 4 vCPUs (Intel Xeon 6975P-C).", "Our DFT code, r²SCAN+U single point with band energies (40 atoms, 108 k-points, bands at 43 k-points, spin-polarised): 3.5 min on 4 vCPUs (Intel Xeon 6975P-C).", "Our DFT code, r²SCAN+U single point with band energies (40 atoms, 108 k-points, bands at 28 k-points, spin-polarised): 5 s on one H100 GPU.", "Together these used 57 vCPU-minutes and 5 s of an H100."]}}